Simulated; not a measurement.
{"formula": "K2ZrGe2O7", "space_group": "C2/c", "property": "point defect", "of": {"defect": "F on O's site", "site": ["O", "8f", 0.1319, 0.0599, 0.4587]}, "method": {"name": "HSE06 supercell at one k-point, with the atoms held where r²SCAN left them after a search in PBEsol, and corrected for its size", "program": "VASP 6.6.1, with our DFT code for the band gap and the permittivities, and pydefect 0.10.1 for the correction"}, "notes": ["Only the nearest neighbours are listed, so longer bonds may be left out.", "The remaining notes are on the crystal's structure and ground state.", "The gap in r²SCAN is typically 20 to 30% too narrow, by our tests."], "caution": "Some of these results are doubtful; see the notes after them.", "values": {"host_band_gap_eV": 5.94, "stable_charges": [1, -1], "transition_levels": [{"charges": "+1/-1", "above_valence_band_eV": 4.27, "below_conduction_band_eV": 1.67}]}, "structure": {"cell": {"a": 9.992, "b": 5.56, "c": 12.964, "beta": 105.21}, "sites": [["K", "8f", 0.1502, 0.2088, 0.6795], ["Zr", "4c", 0.25, 0.25, 0], ["Ge", "8f", 0.0363, 0.2811, 0.3781], ["O", "4e", 0, 0.1391, 0.25], ["O", "8f", 0.1221, 0.4488, 0.8716], ["O", "8f", 0.1268, 0.3404, 0.1022], ["O", "8f", 0.1319, 0.0599, 0.4587]], "relaxed_in": "r²SCAN", "starting_structure": "a measured one from the Crystallography Open Database"}, "ground_state": {"method": "r²SCAN", "program": "our DFT code", "energy_above_hull_meV_per_atom": 0, "magnetic_order": "none"}, "notes_on_the_results": {"notes": ["Charges from +1 to −1 were calculated, in a supercell of 72 atoms whose images lie 9.7 Å apart. There, at one mean-value k-point, away from Γ, VASP relaxed 13 defect structures with PBEsol, and then, with r²SCAN, the best at each charge that the defect held. A relaxation stops, often at its first step in the second functional, once it is predicted to gain under 4 meV more in the first or 8 meV in the second, and that gain is counted. One that runs out of steps may have up to 50 meV left. The size correction (after Kumagai and Oba) uses a static permittivity of 10.4 to 13.9 by axis. Of three sites it is on the one that is lowest at a charge of +1, by 0.17 and 0.61 eV in PBEsol. Its other charges were started only there, and on another site its levels may differ. Of the four sites that O has, only three were calculated.", "VASP then ran HSE06 on three of the defect's structures and on the perfect cell, with the atoms held. Those are the states that were stable in r²SCAN or might become so, and the hybrid hasn't tested any other charge. The valence-band top is the perfect cell's highest level, moved by r²SCAN's step from its k-point to the true top, and the gap of 5.9 eV is HSE06's by our DFT code.", "As the Fermi level rises through the gap, the defect's charge goes from +1 to −1. (+1/−1) lies 4.27 eV above the valence-band top and 1.67 eV below the conduction-band bottom. It takes more than one electron at once (negative U), and there the charge 0 lies 0.27 eV higher.", "Counting from the valence-band top, the study from r²SCAN's energies, in the same gap, has (+1/−1) at 4.17 eV.", "At a charge of +1, it has 1 Ge at 1.83 Å and 1 Zr at 2.40 Å, where O had 1 Ge at 1.73 Å and 1 Zr at 2.08 Å. At a charge of −1, it has 1 Zr at 2.00 Å, 1 Ge at 2.37 Å and 1 K at 2.64 Å, where O had 1 Ge at 1.73 Å and 1 Zr at 2.08 Å, and lies 0.9 Å off the site.", "HSE06 often makes so wide a gap too narrow, by a few tenths of an eV or, in the widest, by over 2 eV, so levels may lie further from one edge or both than is given, and one just inside the true gap may be missed."], "on_the_method": {"known_error": "Twenty donors' levels were 0.13 eV from measured ones on average, but the eight deeper than 0.1 eV were 0.3 off and the worst 1.2."}}, "run_times": {"this_property": ["Our DFT code, r²SCAN single point (24 atoms, 32 k-points): 12 s on 4 vCPUs (AMD EPYC).", "Our DFT code, HSE06 single point with band energies (24 atoms, 15 k-points, bands at 2 k-points): 73 s on 16 vCPUs (Intel Xeon).", "Our DFT code, r²SCAN single point with band energies (24 atoms, 54 k-points, bands at 4 k-points): 30 s on 4 vCPUs (Intel Xeon).", "Our DFT code, r²SCAN DFPT Γ-point phonons, permittivity and Born charges with their ground state (24 atoms, 32 k-points, further k-points of its own for the field's response): 41 s on 16 vCPUs (AMD EPYC).", "pydefect, finite-size charge corrections, 14 runs: 2 to 4 s each on 4 vCPUs, summing to 35 s.", "Its runs, timed or not, include those on the perfect crystal, and the semilocal search for the defect's structures."]}}